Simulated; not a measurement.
{"formula": "TlBeBr3", "space_group": "C2/m", "property": "orbital make-up of the electronic states", "method": {"name": "r²SCAN+rVV10, with Löwdin's projections of the states", "program": "our DFT code", "known_error": "In our tests on 61 crystals, our DFT code and VASP agreed within 0.05 eV on a centre and 1 point on a share nine times in ten, but another choice of orbitals often changes a share by 10 to 60% of itself, and typically moves a centre by 0.1 eV, or by 0.3 for an early metal's d and 0.7 for a metal's p."}, "notes": ["Our DFT code projects the states on free atoms' orbitals, made orthogonal by Löwdin's method, and our own script averages over energy, so counts and shares are approximate.", "A shell's centre is the mean energy of the middle 80% of its filled states, over all its element's atoms, and its marks are the means around their 10% and 90% points. Its count includes its share of the bonds, so a formally empty shell has one too.", "Energies are from the valence-band top, and states are counted down to −17 eV. A shell may have gaps between its marks, so its centre is a mean and needn't be a level. Weight in a distant band can pull a mark far out, and the centre too.", "The shares of the highest filled and the lowest empty state are means over any states that are degenerate with them. Those within 0.3 eV can differ, since a flatter band nearby can outweigh that state.", "The rest of the states lies in shells that aren't named, such as most elements' outer s, or in no orbital, as between the atoms.", "These states are calculated without spin–orbit coupling, which would split Br 4p and Tl 6p.", "The remaining notes are on the crystal's structure and ground state.", "Without spin–orbit coupling, the gap in r²SCAN+rVV10 of a halide of Tl or Pb is typically about 10% too narrow.", "With spin–orbit coupling a gap in r²SCAN+rVV10 is usually too narrow, so it needn't be nearer the real one than the gap without."], "caution": "The crystal's structure or ground state is in some doubt; see the notes after the results.", "values": {"filled_shells": {"Tl 6s": {"electrons_per_atom": 2.0, "centre_eV": -3.14, "lower_mark_eV": -4.4, "upper_mark_eV": -0.4}, "Tl 6p": {"electrons_per_atom": 0.7, "centre_eV": null, "lower_mark_eV": null, "upper_mark_eV": -0.7}, "Br 4p": {"electrons_per_atom": 5.3, "centre_eV": -1.6, "lower_mark_eV": -3.8, "upper_mark_eV": -0.4}}, "shares_within_0.3_eV_of_the_valence_band_top_percent": {"Br 4p": 84, "Tl 6s": 14, "Tl 6p": 1, "the rest": 1}, "shares_within_0.3_eV_of_the_conduction_band_bottom_percent": {"Tl 6p": 86, "Br 4p": 4, "the rest": 10}, "shares_of_the_highest_filled_state_percent": {"Br 4p": 83, "Tl 6s": 16, "the rest": 1}, "shares_of_the_lowest_empty_state_percent": {"Tl 6p": 87, "Br 4p": 2, "the rest": 11}}, "structure": {"cell": {"a": 11.22, "b": 9.232, "c": 5.424, "beta": 92.95}, "sites": [["Tl", "4i", 0.1716, 0, 0.7722], ["Be", "4g", 0, 0.3436, 0], ["Br", "4i", 0.3958, 0, 0.2165], ["Br", "8j", 0.1167, 0.2158, 0.2371]], "relaxed_in": "r²SCAN+rVV10", "starting_structure": "a calculated one from the Alexandria database"}, "ground_state": {"method": "r²SCAN+rVV10", "program": "our DFT code", "energy_above_hull_meV_per_atom": 0, "magnetic_order": "none"}, "notes_on_the_results": {"notes": ["Part of Tl 6p lies far down, among the s bands, which pull its lower mark down to −13.9 eV, and can pull its centre too, which comes out at −3.40 eV, so neither is given as a value.", "The remaining notes are on the crystal's structure and ground state.", "The crystal's strongest bonds, judged by their lengths, formed layers before its relaxation, and now form a three-dimensional network."]}, "run_times": {"this_property": ["Our DFT code, r²SCAN+rVV10 single point with density of states (10 atoms, 80 k-points, 640-point k-mesh for the density of states): 37 s on 16 vCPUs (Intel Xeon)."]}}